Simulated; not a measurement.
{"formula": "TaRh2", "space_group": "C2/m", "property": "optical response and colour of a metal", "method": {"name": "r²SCAN", "program": "dft", "known_error": "In our tests on 21 metals, its reflectance near 633 nm missed the measured one by 4 percentage points in the median, but by 19 to 28 in copper, TiN and AuAl₂, and in an earlier test by 38 in VN."}, "notes": ["The spectrum is that of independent particles, without local fields or spin–orbit coupling. The free electrons' damping isn't calculated, but taken as 0.1 eV. The transitions between bands are smeared by 0.1 eV, and their lifetimes, which would smooth peaks and dips, are left out.", "A reflectance is a flat surface's at normal incidence, and the colour is that of its mirror reflection in daylight. They and ε are means over polarisations. The film is free-standing and has that mean ε, and the sunlight is AM1.5G. The sphere is far smaller than the wavelength, and a value for a range is a mean over photon energy. The dip is the lowest clear local minimum from 390 to 750 nm, and its place is only rough.", "The lowest plasmon is taken as the first energy at which ε₁ rises through zero with an ε₂ under 2, or under 5 if that zero is sharp. The strongest peak of energy loss can lie far higher. Over 8 eV ε₁ often grazes zero, so the plasmon can be many eV wide, and another zero could have counted. Its energy hasn't been tested against measurement."], "caution": "The crystal's structure or ground state is in some doubt; see the notes after the results.", "structure": {"cell": {"a": 8.639, "b": 3.939, "c": 5.462, "beta": 104.47}, "sites": [["Ta", "4i", 0.3526, 0, 0.1984], ["Rh", "2a", 0, 0, 0], ["Rh", "2c", 0, 0, 0.5], ["Rh", "4i", 0.3261, 0, 0.6902]], "relaxed_in": "r²SCAN", "starting_structure": "a calculated one from the Alexandria database"}, "values": {"unscreened_plasma_energy_of_free_electrons_eV": 3.97, "least_unscreened_plasma_energy_over_polarisations_eV": 3.27, "polarisation_of_plasmon_and_onset": "in the direction in which the crystal conducts best", "lowest_plasmon_eV": 10.37, "interband_onset_eV": null, "reflectance_percent": {"450 nm": 58, "550 nm": 56, "633 nm": 55, "650 nm": 55}, "permittivity_at_633_nm": {"ε1": 12, "ε2": 29}, "dip_in_reflectance": {"wavelength_nm": 650, "reflectance_percent": 55}, "interband_ε2": {"0.5 eV": 53, "0.75 eV": 50, "1 eV": 43, "1.25 eV": 32, "1.5 eV": 30, "2 eV": 29, "3 eV": 28, "5 eV": 14}, "colour_CIELAB": {"L*": 80, "a*": 0, "b*": -1, "C*": 1}, "sunlight_absorbed_by_an_opaque_piece_percent": 41, "daylight_through_a_10_nm_film_percent": 14, "width_of_hyperbolic_range_eV": 0.0, "absorption_of_a_small_sphere_in_water_um2_per_um3": {"400 to 700 nm": 7.8, "700 to 1350 nm": 3.6}, "mean_interband_ε2_from_800_to_2500_nm": 41}, "ground_state": {"method": "r²SCAN", "program": "dft", "energy_above_hull_meV_per_atom": 29, "magnetic_order": "none"}, "notes_on_the_results": {"notes": ["The free electrons' plasma energy is 3.97 eV (4.5 along c, 4.0 along b and 3.3 perpendicular to the bc plane). The plasmon is given for light polarised in the direction in which the crystal conducts best. That polarisation's ε₁ first rises through zero at 0.61 eV, but with an ε₂ of 59 that is too damped to count as a plasmon. The lowest zero that is sharp, or has little loss, is the plasmon at 10.37 eV.", "For light polarised in the direction in which the crystal conducts best, the ε₂ of the transitions between bands is already over 1 at 0.3 eV, the lowest energy that is looked at, so no onset is given. A clear window, in which it stays under 1 just above the plasmon, is looked for only where the plasmon lies under 5 eV.", "The absorption of a small sphere of it in water has no strong, clear peak between 0.5 and 5 eV, but rises to 36 μm² per μm³ by 5 eV. The sphere's plasmon needs ε₁ near −3.5 and a small ε₂.", "From 3.01 eV to 3.74 eV, ε₁ is negative for one polarisation and positive for another, and that is the widest of several such stretches. But to count as hyperbolic it has to be larger in size than ε₂ in both, and no such range is 0.05 eV wide. Within that stretch it comes nearest at 3.27 eV, where ε is −5.4 + 27i along b and 5.4 + 26i at 32° from a.", "The remaining notes are on the crystal's structure and ground state.", "The crystal lies 29 meV per atom above another structure of this formula, one from our own calculations in space group I4_1/amd.", "Another structure of this formula, one from the Materials Project in space group Pnma, lies 14 meV per atom below the crystal."]}, "run_times": {"this_property": ["r²SCAN single point with independent-particle optics (6 atoms, 648 k-points, 324-point k-mesh for the optics, 106 bands, k·p interpolation between the k-points): 1.7 min on 4 vCPUs (Intel Xeon)."]}}